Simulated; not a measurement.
{"material": "amorphous SiO₂/largely crystalline HfO₂ with an oxide layer of 75% W and 25% Ge", "family": "dipole layers between amorphous silica and largely crystalline hafnia", "design": {"dopant": "W", "codopant": "Ge", "share": 25}, "added_cations_1e14_per_cm2": {"Ge": 1.81, "W": 5.44}, "method": "Learned potentials made this structure. NEP89 quenched the two films, and PET-MAD relaxed them, and then, with every mass set to 25 u, melted the middle of the stack at 5000 K, held it at 3200 K for 4.5 ps, cooled it to 1400 K in 9 ps and then to 100 K, and relaxed it. r²SCAN at 500 eV (PAW, Γ point, dipole correction) then relaxed it for up to 12 steps, towards 0.12 eV/Å. Atoms tagged 0 stayed where the potentials put them, and those tagged 2 moved as one body. The undoped stacks' and crystalline oxides' values were calculated beforehand in the DFT code, with the same PAW files. A threshold shift is the vacuum step of a blank, which is the same stack with a layer of HfO₂, less this stack's.", "check_against_measurements": "This method missed its check: for six elements, differences between mean shifts were 0.32 V off, where 0.25 was allowed and predicting no change gives 0.44. That supports a large change's direction, and not its size. The other quantities are unchecked. No measured shift was compared for Ge. No measured shift was compared for W.", "limits": "There is no silicon channel, gate metal or fixed charge, and the layer was put at the interface by hand. The potentials have no explicit long-range electrostatics. PET-MAD's energies favour large dipoles more than r²SCAN's do, so it probably exaggerates differences between layers. The slab's free faces can set its gap. The melt's height is fixed by an assumed volume for each oxide, which the added thickness mostly repeats.", "note": "This is one small glass. Its step scatters from glass to glass by 0.6 to 1.2 V, depending on the layer, so only the mean of many is a prediction. A state's shares are as the DFT code divides it among the atoms, and another division would give other shares.", "zero_of_the_shifts": "The blank only adds HfO₂ to HfO₂, which should shift nothing, yet its vacuum step lies 0.26 ± 0.05 V from that of the stack with no layer, for an unknown cause. So the zero of these shifts is unsure by about that much, and those from the blank were mostly more negative than the measured ones.", "threshold_shift_of_all_cells_V": {"mean": -0.291, "standard_error": 0.09, "cells": 120, "mean_from_the_stack_with_no_layer": -0.028}, "left_out_of_the_mean_because": "the gap was under 0.2 eV", "r2SCAN": {"vacuum_step_hafnia_less_silica_eV": -3.617, "slab_gap_eV": 0.034, "highest_filled_state_shares": {"O": 0.95, "Si": 0.05, "Hf": 0.0, "W": 0.0, "Ge": 0.0}, "lowest_empty_state_shares": {"O": 0.42, "Si": 0.0, "Hf": 0.03, "W": 0.42, "Ge": 0.12}, "threshold_shift_V": 1.826, "largest_force_left_eV_per_angstrom": 0.088, "dopants": {"Ge": {"effective_coordination_number": 4.79, "oxygen_bond_angstrom": 1.831, "share_of_its_oxygens_on_Si": 0.0, "share_of_its_oxygens_on_Hf": 0.6}, "W": {"effective_coordination_number": 4.13, "oxygen_bond_angstrom": 1.809, "share_of_its_oxygens_on_Si": 0.04, "share_of_its_oxygens_on_Hf": 0.63}}, "Si_O_Si_bridges": 46, "oxygens_on_one_Si": 4, "O_O_bonds": 0}, "structure_from_the_learned_potentials": {"cell_angstrom": [10.5, 10.5, 30.0], "elements": "O O Si O Si O Si O O O O Si O Si O O Si O O O O O O Si O O O O Si O O O Si Si Si O O Si O O Si O Si O O Si Si O O Si O Si Si O Si Si O O O O O O O O O O O Si O O Si Si Hf O O Hf O Hf Hf O O O O O O Hf O Hf O O O O O Hf Hf O Hf Hf O O Hf Hf O O Hf Hf Hf O O Hf O Hf O O O O O O Hf Hf O O O Hf O Hf O O O O O O O O O O O O Hf O O O Hf Hf O O O O W O O O O W O O W W W W O O O O O Ge O O O O Ge O O O", "tags": "111000110001001010101111110011110111101001001100010100001011100110110101222222112212222211212222122111211211212111222212121211211121111121121121111111111111111111111111111111", "positions_angstrom": [[7.03, 2.653, 10.265], [3.445, 5.487, 9.854], [0.724, 7.119, 11.204], [10.055, 2.446, 8.866], [4.059, 4.326, 5.916], [10.076, 6.903, 7.707], [3.374, 6.16, 11.311], [7.849, 1.345, 12.372], [9.13, 8.247, 5.829], [6.52, 6.773, 7.67], [8.006, 0.011, 5.761], [4.409, 8.83, 10.445], [5.602, 4.932, 5.85], [1.937, 6.441, 5.608], [1.147, 7.461, 9.681], [5.473, 0.71, 6.498], [6.217, 5.352, 11.791], [7.048, 4.171, 7.902], [7.132, 6.663, 12.097], [9.766, 10.467, 7.614], [8.971, 0.4, 10.154], [5.547, 7.989, 9.73], [3.51, 9.582, 9.325], [2.899, 0.584, 9.29], [4.785, 3.314, 9.233], [9.667, 6.673, 11.364], [3.003, 5.303, 5.07], [2.064, 6.485, 7.233], [8.635, 0.075, 11.669], [6.83, 3.995, 12.506], [2.035, 3.376, 9.231], [4.639, 5.562, 12.175], [3.913, 1.186, 6.342], [8.257, 7.482, 11.254], [6.334, 3.789, 9.306], [5.082, 9.9, 11.462], [1.806, 6.051, 11.81], [9.46, 9.825, 6.124], [6.379, 5.153, 10.195], [7.665, 1.368, 7.955], [1.809, 9.397, 5.865], [8.064, 7.694, 9.667], [6.841, 5.403, 6.847], [6.835, 9.361, 7.874], [8.224, 9.024, 11.862], [1.101, 2.302, 8.382], [6.793, 7.977, 8.729], [0.389, 10.054, 5.34], [3.007, 0.001, 5.633], [4.282, 0.712, 12.022], [3.948, 2.685, 5.623], [3.407, 4.157, 8.932], [1.074, 7.456, 8.068], [0.328, 6.162, 5.303], [9.141, 1.09, 8.63], [9.542, 6.713, 6.181], [3.377, 1.192, 10.754], [3.537, 4.511, 7.396], [1.064, 9.462, 14.502], [5.331, 1.906, 12.3], [1.124, 2.423, 6.809], [3.166, 1.264, 7.788], [1.465, 8.93, 7.428], [9.487, 2.652, 15.35], [3.545, 7.773, 11.286], [2.218, 7.992, 5.103], [9.825, 0.04, 12.955], [6.754, 2.494, 11.858], [8.254, 5.712, 6.067], [1.33, 0.859, 9.246], [6.946, 0.243, 7.004], [0.02, 8.957, 13.45], [9.888, 8.939, 24.493], [2.885, 2.442, 22.924], [8.134, 4.846, 24.92], [8.137, 1.032, 23.405], [9.883, 2.444, 22.921], [4.636, 1.032, 23.408], [4.587, 5.595, 19.547], [1.196, 1.311, 21.289], [2.885, 7.69, 22.908], [1.136, 10.084, 24.925], [6.331, 7.12, 19.327], [8.14, 10.088, 24.926], [9.887, 5.163, 23.105], [6.387, 8.941, 24.497], [6.385, 10.417, 23.116], [1.138, 6.278, 23.388], [8.223, 3.825, 20.666], [10.026, 9.73, 19.552], [4.633, 10.088, 24.93], [1.085, 9.119, 21.294], [9.892, 7.69, 22.905], [2.887, 3.695, 24.506], [6.386, 3.699, 24.501], [8.134, 2.402, 24.877], [2.886, 2.908, 20.771], [9.885, 3.696, 24.503], [9.888, 10.417, 23.109], [7.782, 9.393, 18.154], [6.33, 8.025, 17.44], [8.155, 5.548, 19.35], [4.638, 2.4, 24.881], [1.07, 0.4, 16.722], [6.312, 8.277, 20.97], [1.136, 1.031, 23.403], [9.813, 2.625, 20.527], [1.174, 6.554, 21.215], [1.136, 7.642, 24.863], [9.908, 7.931, 20.871], [1.137, 4.84, 24.921], [1.19, 5.524, 19.375], [0.616, 1.525, 18.995], [8.619, 1.562, 18.856], [6.386, 5.164, 23.1], [8.139, 7.648, 24.859], [6.382, 2.443, 22.921], [2.888, 5.16, 23.107], [2.826, 8.101, 20.876], [8.137, 6.281, 23.386], [3.29, 1.456, 16.436], [4.638, 4.844, 24.922], [4.621, 4.028, 21.057], [2.886, 8.939, 24.496], [0.974, 3.266, 16.861], [2.614, 10.466, 15.124], [1.132, 2.397, 24.878], [8.224, 9.065, 21.036], [7.949, 3.798, 17.167], [5.071, 3.717, 16.762], [6.388, 7.693, 22.907], [4.642, 6.677, 21.26], [0.973, 3.854, 20.714], [1.36, 1.647, 14.274], [6.573, 1.47, 16.273], [9.948, 6.713, 19.313], [4.64, 7.647, 24.859], [2.898, 6.92, 19.309], [6.262, 2.917, 20.779], [2.886, 10.415, 23.112], [2.95, 4.395, 19.261], [4.57, 1.478, 21.202], [4.637, 6.279, 23.386], [4.508, 0.194, 19.424], [4.5, 9.215, 20.94], [0.716, 8.504, 12.08], [8.139, 6.536, 21.183], [3.092, 1.781, 19.018], [8.944, 7.184, 15.891], [9.926, 4.317, 18.596], [6.442, 10.263, 20.125], [7.295, 8.033, 15.65], [5.09, 9.484, 17.955], [3.044, 6.905, 16.518], [6.312, 4.489, 19.242], [2.558, 9.798, 19.423], [10.183, 1.863, 13.873], [8.21, 10.45, 19.536], [1.823, 1.792, 17.489], [6.389, 2.788, 17.345], [8.326, 1.234, 21.237], [9.982, 8.169, 16.781], [3.57, 0.295, 13.423], [9.691, 5.433, 15.811], [7.941, 6.513, 17.473], [1.077, 0.007, 20.068], [9.529, 7.869, 14.134], [4.69, 6.584, 17.348], [10.193, 3.028, 12.653], [3.04, 8.69, 16.131], [9.7, 3.931, 16.773], [5.833, 1.944, 18.976], [3.138, 6.168, 14.998], [1.625, 6.115, 17.305]]}, "structure_after_r2SCAN": {"cell_angstrom": [10.5, 10.5, 30.0], "elements": "O O Si O Si O Si O O O O Si O Si O O Si O O O O O O Si O O O O Si O O O Si Si Si O O Si O O Si O Si O O Si Si O O Si O Si Si O Si Si O O O O O O O O O O O Si O O Si Si Hf O O Hf O Hf Hf O O O O O O Hf O Hf O O O O O Hf Hf O Hf Hf O O Hf Hf O O Hf Hf Hf O O Hf O Hf O O O O O O Hf Hf O O O Hf O Hf O O O O O O O O O O O O Hf O O O Hf Hf O O O O W O O O O W O O W W W W O O O O O Ge O O O O Ge O O O", "tags": "111000110001001010101111110011110111101001001100010100001011100110110101222222112212222211212222122111211211212111222212121211211121111121121121111111111111111111111111111111", "positions_angstrom": [[7.178, 2.794, 10.259], [3.455, 5.55, 9.87], [0.8, 7.223, 11.198], [10.055, 2.446, 8.866], [4.059, 4.326, 5.916], [10.076, 6.903, 7.707], [3.412, 6.221, 11.328], [8.186, 1.641, 12.413], [9.13, 8.247, 5.829], [6.52, 6.773, 7.67], [8.006, 0.011, 5.761], [4.434, 8.858, 10.43], [5.602, 4.932, 5.85], [1.937, 6.441, 5.608], [1.194, 7.429, 9.662], [5.473, 0.71, 6.498], [6.274, 5.484, 11.794], [7.048, 4.171, 7.902], [7.168, 6.807, 12.127], [9.766, 10.467, 7.614], [8.94, 0.437, 10.137], [5.52, 7.973, 9.694], [3.473, 9.602, 9.37], [2.924, 0.626, 9.275], [4.826, 3.412, 9.298], [9.724, 6.895, 11.444], [3.003, 5.303, 5.07], [2.064, 6.485, 7.233], [8.753, 0.199, 11.672], [6.937, 4.15, 12.53], [2.057, 3.426, 9.266], [4.691, 5.612, 12.179], [3.913, 1.186, 6.342], [8.29, 7.653, 11.298], [6.37, 3.882, 9.327], [5.183, 9.944, 11.383], [1.845, 6.147, 11.86], [9.46, 9.825, 6.124], [6.45, 5.255, 10.207], [7.665, 1.368, 7.955], [1.809, 9.397, 5.865], [8.059, 7.794, 9.71], [6.841, 5.403, 6.847], [6.835, 9.361, 7.874], [8.22, 9.203, 11.911], [1.109, 2.364, 8.387], [6.793, 7.977, 8.729], [0.389, 10.054, 5.34], [3.007, 0.001, 5.633], [4.481, 0.83, 11.862], [3.948, 2.685, 5.623], [3.419, 4.207, 8.948], [1.074, 7.456, 8.068], [0.328, 6.162, 5.303], [9.141, 1.09, 8.63], [9.542, 6.713, 6.181], [3.572, 1.322, 10.629], [3.537, 4.511, 7.396], [1.369, 9.731, 14.306], [5.615, 1.914, 12.226], [1.168, 2.5, 6.837], [3.166, 1.264, 7.788], [1.465, 8.93, 7.428], [9.612, 3.214, 14.984], [3.614, 7.827, 11.339], [2.218, 7.992, 5.103], [10.063, 0.27, 12.745], [6.954, 2.676, 11.847], [8.254, 5.712, 6.067], [1.365, 0.933, 9.318], [6.946, 0.243, 7.004], [0.337, 9.302, 13.218], [10.225, 9.838, 24.109], [3.221, 3.34, 22.541], [8.47, 5.744, 24.536], [8.474, 1.93, 23.021], [10.219, 3.342, 22.538], [4.972, 1.93, 23.024], [4.907, 6.451, 19.19], [1.565, 2.169, 20.926], [3.221, 8.588, 22.524], [1.473, 10.982, 24.541], [6.649, 7.972, 19.015], [8.476, 10.986, 24.542], [10.223, 6.061, 22.722], [6.724, 9.839, 24.113], [6.722, 11.315, 22.732], [1.474, 7.176, 23.004], [8.487, 4.641, 20.342], [10.34, 10.548, 19.168], [4.97, 10.986, 24.547], [1.392, 9.981, 20.93], [10.228, 8.588, 22.522], [3.223, 4.594, 24.122], [6.722, 4.597, 24.117], [8.471, 3.3, 24.493], [3.192, 3.756, 20.388], [10.221, 4.594, 24.12], [10.224, 11.315, 22.726], [8.081, 10.187, 17.781], [6.619, 8.8, 17.091], [8.451, 6.346, 19.046], [4.974, 3.298, 24.498], [1.292, 1.067, 16.527], [6.599, 9.175, 20.596], [1.473, 1.929, 23.02], [10.117, 3.488, 20.108], [1.516, 7.429, 20.826], [1.473, 8.54, 24.48], [10.219, 8.776, 20.481], [1.473, 5.738, 24.538], [1.475, 6.329, 19.002], [0.869, 2.371, 18.677], [8.855, 2.369, 18.419], [6.723, 6.062, 22.716], [8.476, 8.546, 24.475], [6.718, 3.341, 22.537], [3.225, 6.058, 22.724], [3.127, 8.964, 20.465], [8.474, 7.179, 23.002], [3.479, 2.183, 16.005], [4.974, 5.743, 24.538], [4.931, 4.89, 20.708], [3.222, 9.837, 24.112], [1.165, 3.954, 16.455], [2.699, 11.025, 14.888], [1.468, 3.295, 24.494], [8.525, 9.896, 20.646], [8.141, 4.484, 16.755], [5.239, 4.587, 16.36], [6.725, 8.591, 22.523], [4.93, 7.568, 20.884], [1.28, 4.699, 20.352], [1.322, 1.933, 13.954], [6.612, 2.268, 15.784], [10.246, 7.503, 18.956], [4.976, 8.545, 24.475], [3.193, 7.785, 18.868], [6.538, 3.77, 20.37], [3.223, 11.313, 22.728], [3.272, 5.249, 18.925], [4.885, 2.346, 20.813], [4.973, 7.177, 23.003], [4.805, 1.043, 19.03], [4.793, 10.102, 20.571], [0.948, 8.71, 11.876], [8.494, 7.377, 20.844], [3.37, 2.628, 18.615], [9.204, 7.814, 15.622], [10.136, 5.027, 18.284], [6.758, 11.168, 19.749], [7.596, 8.755, 15.344], [5.412, 10.284, 17.634], [3.313, 7.639, 16.331], [6.599, 5.332, 18.886], [2.852, 10.658, 19.052], [10.16, 2.316, 13.508], [8.52, 11.274, 19.134], [2.086, 2.528, 17.111], [6.53, 3.582, 16.873], [8.746, 2.045, 20.84], [10.273, 8.804, 16.474], [3.723, 0.57, 13.262], [9.926, 6.061, 15.521], [8.162, 7.214, 17.183], [1.368, 0.871, 19.706], [9.775, 8.27, 13.874], [5.024, 7.338, 17.069], [10.349, 3.481, 12.311], [3.24, 9.426, 16.116], [9.9, 4.544, 16.415], [6.061, 2.803, 18.552], [3.442, 7.056, 14.748], [1.861, 6.762, 16.983]]}, "run_times": ["melt and quench of 2 cells with the learned potential PET-MAD, 64 runs (174 atoms): 2,269 to 6,109 s each on 4 vCPUs (AMD EPYC, Intel Xeon).", "r²SCAN relaxation, 127 runs (174 atoms): 127 to 1,361 s each on 16 vCPUs (AMD EPYC, Intel Xeon).", "HSE06 single point, 4 runs (174 atoms): 421 to 807 s each on 16 vCPUs (AMD EPYC, Intel Xeon)."]}